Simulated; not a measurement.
{"formula": "CsSrYBr6", "space_group": "P-31c", "property": "Bader charges", "method": {"name": "r²SCAN+rVV10, with Bader's analysis of the density", "program": "our DFT code", "known_error": "In our tests on over 100 crystals, our DFT code's and VASP's mean charges of an element differed by 0.01 e in the median, and by about 0.3 e at most, in perchlorates, where our DFT code's match a calculation with all the electrons."}, "notes": ["A Bader charge is not an oxidation state: in a salt it's usually smaller, and in an alloy it also counts how the atoms share the space.", "Our own script averages the atoms' charges, and gives any maximum of the density on a bond between two like atoms of a non-metal or metalloid to those atoms.", "The remaining notes are on the crystal's structure and ground state.", "The gap of a halide in r²SCAN+rVV10 is typically 25 to 35% too narrow, by our tests."], "values": {"mean_charges_e": {"Cs": 0.87, "Sr": 1.59, "Y": 2.1, "Br": -0.76}, "mean_basin_volumes_Å3": {"Cs": 40.7, "Sr": 19.7, "Y": 14.8, "Br": 45.1}}, "structure": {"cell": {"a": 7.69, "c": 14.588}, "sites": [["Cs", "2b", 0, 0, 0], ["Sr", "2c", "1/3", "2/3", 0.25], ["Y", "2d", "2/3", "1/3", 0.25], ["Br", "12i", 0.0227, 0.3943, 0.6361]], "relaxed_in": "r²SCAN+rVV10", "starting_structure": "a calculated one from the Alexandria database"}, "ground_state": {"method": "r²SCAN+rVV10", "program": "our DFT code", "energy_above_hull_meV_per_atom": 51, "magnetic_order": "none"}, "notes_on_the_results": {"notes": ["The basins leave out 7% of the cell, where the density is under 0.001 electrons per bohr³."]}, "run_times": {"this_property": ["Our DFT code, r²SCAN+rVV10 single point with Bader charges (18 atoms, 75 k-points): 23 s on 16 vCPUs (Intel Xeon)."]}}